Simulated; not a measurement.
{"formula": "TlV2Cl6", "space_group": "C2/m", "property": "electric field gradients and quadrupole couplings", "method": {"name": "r²SCAN+U+rVV10 (U = 1 eV on V)", "program": "dft", "known_error": "In our tests on 74 crystals, none a known magnet or with a U, 83 quadrupole couplings lay typically 10% from the measured ones, but small ones can be far off, and in four salts with nearly degenerate d orbitals Fe's Mössbauer splittings were mostly 1.6 to 3 times too large."}, "notes": ["The gradients are for atoms at rest. Vzz is the tensor's principal value of largest size. A coupling is the size of eQVzz/h, for the isotope's tabulated quadrupole moment Q (Stone, IAEA, INDC(NDS)-0833, 2021). A site's number counts its element's sites in the structure's order.", "Spin–orbit coupling is left out, which can move the gradients at and beside Tl. In our tests it moved some heavy elements' by next to nothing, and Bi's in Bi₂Se₃ by over half.", "We haven't compared a gradient at Tl with measurement, so the known error doesn't cover it.", "The gradients are those of the magnetic state, whose order, uneven filling of the orbitals or slight distortion can give a site a gradient or an asymmetry that the structure's symmetry forbids. Where it makes a site's atoms differ, the largest is given. An NQR line leaves out the hyperfine field of that order, which would split it.", "The remaining notes are on the crystal's structure and ground state.", "r²SCAN+U+rVV10 can choose the wrong magnetic order, or give one to a crystal that really has none.", "With a U, an order of the d orbitals can distort a crystal far more than it really does."], "caution": "Some of these results are doubtful; see the notes after them.", "values": {"sites": {"Tl": {"Vzz_1e21_V_per_m2": -6.26, "asymmetry": 0.19}, "V": {"Vzz_1e21_V_per_m2": 3.31, "asymmetry": 0.06, "isotope": "51V", "quadrupole_coupling_size_MHz": 4.16, "highest_NQR_line_MHz": 0.892}, "Cl1": {"Vzz_1e21_V_per_m2": -8.04, "asymmetry": 0.19, "Vzz_axis": "at 85° to its shortest bond (to V)", "isotope": "35Cl", "quadrupole_coupling_size_MHz": 15.9, "highest_NQR_line_MHz": 7.99}, "Cl2": {"Vzz_1e21_V_per_m2": -7.4, "asymmetry": 0.26, "Vzz_axis": "at 89° to its shortest bond (to V)", "isotope": "35Cl", "quadrupole_coupling_size_MHz": 14.6, "highest_NQR_line_MHz": 7.39}}}, "structure": {"cell": {"a": 6.335, "b": 10.958, "c": 6.906, "beta": 90.67}, "sites": [["Tl", "2a", 0, 0, 0], ["V", "4h", 0, 0.3329, 0.5], ["Cl", "4i", 0.3771, 0, 0.2961], ["Cl", "8j", 0.1862, 0.1847, 0.6997]], "relaxed_in": "r²SCAN+U+rVV10 (U = 1 eV on V)", "starting_structure": "a calculated one from the Alexandria database"}, "ground_state": {"method": "r²SCAN+U+rVV10", "program": "dft", "energy_above_hull_meV_per_atom": 28, "magnetic_order": "ferromagnetic", "kind_of_order_is_decided_in_this_method": false}, "notes_on_the_results": {"notes": ["By Löwdin's projections, Cl1's p orbital along the axis of Vzz holds 1.93 electrons, and the two across it 1.78 each on average; Cl2's p orbital along the axis of Vzz holds 1.92 electrons, and the two across it 1.78 each on average. These counts move charge from anions to cations, so they compare only between sites with like neighbours, and to about 0.03 electron. In our tests an imbalance of under 0.2 electron followed the gradient poorly.", "At Tl and V, a coarser mesh of k-points may change the gradient by up to a quarter, or by 0.04 × 10²¹ V/m² where it is small.", "The remaining notes are on the crystal's structure and ground state.", "The crystal's relaxation began in space group P-31m with 9 atoms in the primitive cell, and didn't keep that symmetry.", "The magnetic order is undecided, since the lowest states are too close to rank with confidence.", "The electrons with a U may settle in several states, and this is the lowest that a search found in this cell.", "The crystal comes out as a metal with its U, which suits insulators: a U favours moments, and an order of charges or orbitals that would open a gap can be missed."]}, "run_times": {"this_property": ["r²SCAN+U+rVV10 single point with electric field gradients, 2 runs (9 atoms, spin-polarised): 49 s (800 k-points) and 68 s (1,800 k-points) on 16 vCPUs (AMD EPYC).", "r²SCAN+U+rVV10 single point (9 atoms, 384 k-points, spin-polarised): 41 s on 16 vCPUs (AMD EPYC).", "Together these used 42 vCPU-minutes."]}}